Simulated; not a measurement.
{"formula": "LaPdBi2", "space_group": "I4/mmm", "property": "orbital make-up of the electronic states", "method": {"name": "r²SCAN+rVV10, with Löwdin's projections of the states", "program": "our DFT code", "known_error": "In our tests on 61 crystals, our DFT code and VASP agreed within 0.05 eV on a centre and 1 point on a share nine times in ten, but another choice of orbitals often changes a share by 10 to 60% of itself, and typically moves a centre by 0.1 eV, or by 0.3 for an early metal's d and 0.7 for a metal's p."}, "notes": ["Our DFT code projects the states on free atoms' orbitals, made orthogonal by Löwdin's method, and our own script averages over energy, so counts and shares are approximate.", "A shell's centre is the mean energy of the middle 80% of its filled states, over all its element's atoms, and its marks are the means around their 10% and 90% points. Its count includes its share of the bonds, so a formally empty shell has one too.", "Energies are from the Fermi level, and states are counted down to −12 eV, or −17 for La 5d, Bi 6s and Bi 6p. A shell may have gaps between its marks, so its centre is a mean and needn't be a level. Weight in a distant band can pull a mark far out, and the centre too.", "Densities of states are of both spins, and are converged to about 5%, except beside narrow peaks and in dips. Those at the Fermi level are averaged over about 0.1 eV, so beside a steep edge they take in its tail.", "The rest of the states lies in shells that aren't named, such as most elements' outer s, or in no orbital, as between the atoms. Most metals' empty p shells aren't projected on, so their neighbours' counts and shares take in part of that weight.", "The d shell of La is wide enough to take in part of the neighbours' states, so its weight in the filled states and at the Fermi level can be too high.", "The f shell of La is empty in the free atom, so its count is mixed in from other states, and its weight in the filled states and at the Fermi level depends much on the projection.", "These states are calculated without spin–orbit coupling, which would split Bi 6p."], "values": {"filled_shells": {"La 5d": {"electrons_per_atom": 2.1, "centre_eV": null, "lower_mark_eV": null, "upper_mark_eV": -0.4}, "La 4f": {"electrons_per_atom": 0.2, "centre_eV": -1.64, "lower_mark_eV": -4.6, "upper_mark_eV": -0.2}, "Pd 4d": {"electrons_per_atom": 9.3, "centre_eV": -3.01, "lower_mark_eV": -4.2, "upper_mark_eV": -1.4}, "Bi 6s": {"electrons_per_atom": 1.7, "centre_eV": -10.98, "lower_mark_eV": -11.8, "upper_mark_eV": -7.0}, "Bi 6p": {"electrons_per_atom": 3.3, "centre_eV": -2.63, "lower_mark_eV": -4.6, "upper_mark_eV": -0.6}}, "states_at_the_fermi_level_per_eV_per_atom": 0.58, "mean_states_per_eV_per_atom_in_ranges_from_the_fermi_level": {"−1.5 to 0 eV": 0.65, "−0.3 to 0 eV": 0.57, "0 to 0.3 eV": 0.53, "0 to 1.5 eV": 0.37}, "shares_at_the_fermi_level_percent": {"Bi 6p": 47, "La 5d": 25, "Pd 4d": 17, "La 4f": 6, "Bi 6s": 2, "the rest": 4}, "states_at_the_fermi_level_per_eV_per_atom_of_its_element": {"La 5d": 0.57, "La 4f": 0.13, "Pd 4d": 0.4, "Bi 6s": 0.02, "Bi 6p": 0.54}}, "structure": {"cell": {"a": 4.693, "c": 19.616}, "sites": [["La", "4e", 0, 0, 0.1296], ["Pd", "4d", 0, 0.5, 0.25], ["Bi", "4c", 0, 0.5, 0], ["Bi", "4e", 0, 0, 0.3268]], "relaxed_in": "r²SCAN+rVV10", "starting_structure": "a calculated one from the Alexandria database"}, "ground_state": {"method": "r²SCAN+rVV10", "program": "our DFT code", "energy_above_hull_meV_per_atom": 12, "magnetic_order": "none"}, "notes_on_the_results": {"notes": ["Part of La 5d lies far down, among the s bands, which pull its lower mark down to −8.1 eV, and can pull its centre too, which comes out at −2.42 eV, so neither is given as a value.", "Within 1.5 eV of the Fermi level the density of states, per eV and atom and averaged over about 0.1 eV, is highest (0.94) at −1.15 eV. Within 1.5 eV of the Fermi level it is lowest (0.24) at +1.25 eV.", "The remaining notes are on the crystal's structure and ground state.", "Another structure of this formula, one built by analogy in space group P4/nmm, lies 7 meV per atom below the crystal."]}, "run_times": {"this_property": ["Our DFT code, r²SCAN+rVV10 single point with density of states (8 atoms, 8×8×8 k-mesh, 15×15×15 k-mesh for the density of states): 37 s on 16 vCPUs (Intel Xeon)."]}}